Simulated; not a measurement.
{"formula": "C18H12CoN2S2", "space_group": "P2_1/c", "property": "band gap", "method": {"name": "HSE06, without phonons or spin–orbit coupling", "program": "dft", "known_error": "In our tests on 44 magnetic insulators of 3d metals, HSE06 missed the measured gap, mostly an edge of absorption, by 0.7 eV on average, and was usually too wide."}, "notes": ["Whether the gap is direct is judged in the zone of the magnetic cell, which is twice as large as the crystal's primitive cell and folds its bands.", "HSE06 can open a false gap in a magnetic chalcogenide, pnictide or intermetallic compound of V, Cr, Fe, Co or Ni that is really a metal, or make a real gap far too wide: in one of our tests three times the measured one.", "The remaining notes are on the crystal's structure and ground state.", "r²SCAN+rVV10 can choose the wrong magnetic order, or give one to a crystal that really has none."], "caution": "The crystal's structure or ground state is in some doubt; see the notes after the results.", "structure": {"cell": {"a": 3.639, "b": 14.725, "c": 12.741, "beta": 92.43}, "sites": [["N", "4e", 0.0698, 0.1159, 0.0917], ["H", "4e", 0.0153, 0.1871, 0.7931], ["H", "4e", 0.1998, 0.6995, 0.514], ["H", "4e", 0.2253, 0.6685, 0.8919], ["H", "4e", 0.3257, 0.2132, 0.4279], ["H", "4e", 0.2945, 0.0505, 0.6629], ["H", "4e", 0.364, 0.5671, 0.0274], ["Co", "2a", 0, 0, 0], ["C", "4e", 0.0343, 0.2418, 0.7365], ["C", "4e", 0.081, 0.6951, 0.4346], ["C", "4e", 0.0975, 0.7313, 0.8654], ["C", "4e", 0.2019, 0.1755, 0.2671], ["C", "4e", 0.2255, 0.1058, 0.1903], ["C", "4e", 0.3487, 0.16, 0.3698], ["C", "4e", 0.4161, 0.0234, 0.2156], ["C", "4e", 0.4437, 0.5115, 0.1825], ["C", "4e", 0.4812, 0.579, 0.1058], ["S", "4e", 0.4816, 0.5559, 0.6162]], "relaxed_in": "r²SCAN+rVV10", "starting_structure": "a measured one from the Crystallography Open Database"}, "values": {"band_gap_eV": 2.05, "gap_type": "direct", "least_direct_gap_eV": 2.05}, "ground_state": {"method": "r²SCAN+rVV10", "program": "dft", "energy_above_hull_meV_per_atom": 190, "band_gap_eV": 1.04, "magnetic_order": "antiferromagnetic"}, "notes_on_the_results": {"notes": ["HSE06's result is from a start with the d or f orbitals filled another way.", "From the usual start a spin shrank or turned over, and the run ended 12 meV per atom higher, with no atom moved.", "The remaining notes are on the crystal's structure and ground state.", "Started from a learned potential's guess instead, DFT relaxes the crystal into another form, with space group P2_1/c and 9.58 Å³ per atom, which is 7 meV per atom lower, and which the energy above the hull doesn't count."]}, "run_times": {"this_property": ["HSE06 single point with band energies, 2 runs (140 atoms, 4 k-points, bands at 1 k-point, spin-polarised): 77 s to 1.9 min each on 32 vCPUs (AMD EPYC).", "PBEsol+U single point, 2 runs (140 atoms, 2 k-points, spin-polarised): 10 to 13 s each on 16 vCPUs (AMD EPYC).", "PBEsol+U search for the lowest filling of the orbitals (140 atoms, 2 k-points, spin-polarised, light settings): 14 min on 16 vCPUs (AMD EPYC).", "Together these used 5.6 vCPU-hours."]}}